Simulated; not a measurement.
{"formula": "Sc6MnIr5", "space_group": "Cmmm", "property": "Mössbauer parameters", "of": {"nucleus": "193Ir"}, "method": {"name": "r²SCAN", "program": "dft", "known_error": "These runs use the DFT code's usual PAW data, as the ground state did."}, "notes": ["The hyperfine field rests on the calculated magnetic order, leaves out its orbital and dipolar parts, which can be as large, and isn't given as a value. It has hardly been tested at this nucleus, and may be several times off.", "Spin–orbit coupling is left out, which can move the gradients at and beside Ir. In our tests it moved some heavy elements' by next to nothing, and Bi's in Bi₂Se₃ by over half.", "The gradients are those of the magnetic state, whose order, uneven filling of the orbitals or slight distortion can give a site a gradient or an asymmetry that the structure's symmetry forbids.", "The remaining notes are on the crystal's structure and ground state.", "r²SCAN can give a metal moments that are too large, or that the real one lacks, and can choose the wrong order."], "caution": "Some of these results are doubtful; see the notes after them.", "structure": {"cell": {"a": 4.557, "b": 13.693, "c": 6.523}, "sites": [["Sc", "4k", 0, 0, 0.2576], ["Sc", "8n", 0, 0.3299, 0.2517], ["Mn", "2b", 0.5, 0, 0], ["Ir", "2c", 0.5, 0, 0.5], ["Ir", "4i", 0, 0.1616, 0], ["Ir", "4j", 0, 0.1672, 0.5]], "relaxed_in": "r²SCAN", "starting_structure": "a calculated one from the Alexandria database"}, "values": {"sites": {"Ir1": {"isomer_shift_mm_per_s": 1.3, "quadrupole_splitting_mm_per_s": -2.0, "Vzz_1e21_V_per_m2": -12.9, "asymmetry": 0.21, "Vzz_axis": "along c", "contact_hyperfine_field_T": null}, "Ir2": {"isomer_shift_mm_per_s": 1.47, "quadrupole_splitting_mm_per_s": 1.65, "Vzz_1e21_V_per_m2": 10.6, "asymmetry": 0.2, "Vzz_axis": "along c", "contact_hyperfine_field_T": null}, "Ir3": {"isomer_shift_mm_per_s": 1.07, "quadrupole_splitting_mm_per_s": -0.17, "contact_hyperfine_field_T": null}}, "mean_isomer_shift_mm_per_s": 1.28}, "ground_state": {"method": "r²SCAN", "program": "dft", "energy_above_hull_meV_per_atom": 15, "magnetic_order": "ferromagnetic"}, "notes_on_the_results": {"notes": ["The parameters are for atoms at rest. Velocities are for the γ ray of 73 keV. The splitting has the sign of eQVzz, for the ground level's tabulated quadrupole moment Q of +751 mb (Stone, IAEA, INDC(NDS)-0833, 2021). A site's number counts its element's sites in the structure's order.", "At Ir1 the calculation gives a contact hyperfine field of +31.5 T, counted as positive along the crystal's net spin moment.", "At Ir2 the calculation gives a contact hyperfine field of +54.0 T, counted as positive along the crystal's net spin moment.", "At Ir3, a coarser mesh of k-points changes the quadrupole splitting by 0.09 mm/s.", "So its gradient, in 10²¹ V/m², isn't given as a value: Vzz = −1.07 along a and η = 0.31.", "At Ir3 the calculation gives a contact hyperfine field of +21.3 T, counted as positive along the crystal's net spin moment.", "By Löwdin's projections in the DFT code, Ir1's d orbitals hold 8.11 electrons, and dxy + dx²−y² − (dxz + dyz)/2 − dz² is −0.03, with z along the axis of Vzz; Ir2's d orbitals hold 8.13 electrons, and dxy + dx²−y² − (dxz + dyz)/2 − dz² is +0.02, with z along the axis of Vzz; Ir3's d orbitals hold 8.13 electrons, and dxy + dx²−y² − (dxz + dyz)/2 − dz² is 0.00, with z along the axis of Vzz. These counts move charge from anions to cations, so they compare only between sites with like neighbours, and to about 0.03 electron. A positive imbalance makes Vzz more positive, but uneven p orbitals, which aren't counted, often outweigh it.", "The isomer shift is against Ir metal, from the density at the nucleus by a straight line that is fitted to the measured shifts of 7 sites. So few sites make the known error itself unsure, and five of them are complex ions, which we calculated in salts of our own choice."]}, "run_times": {"this_property": ["r²SCAN single point with electric field gradients (12 atoms, 900 k-points, spin-polarised): 60 s on 16 vCPUs (Intel Xeon).", "r²SCAN single point with electric field gradients on a coarser k-mesh as a check (12 atoms, 432 k-points, spin-polarised): 3.6 min on 4 vCPUs (Intel Xeon).", "r²SCAN single point (12 atoms, 432 k-points, spin-polarised): 54 s on 16 vCPUs (AMD EPYC).", "Together these used 45 vCPU-minutes."]}}